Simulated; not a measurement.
{"formula": "Ba2SrBN3", "space_group": "P4/mmm", "property": "elastic stiffness", "method": {"name": "r²SCAN, from the stresses under strains of about 1% with the atoms relaxed, at 0 K", "program": "dft", "known_error": "In our tests of r²SCAN on semiconductors and insulators without moments, the bulk modulus was typically 6% from the measured one (167 crystals), and the shear modulus 4%, mostly too high (57)."}, "notes": ["The constants are the independent ones, in Voigt's notation, with x along a and y in the plane of a and b.", "The first three moduli are a polycrystal's, as Hill's means of Reuss's and Voigt's bounds, and they give the sound speeds and the Debye temperature. The hydrostatic bulk modulus is a single crystal's, in the limit of zero pressure. The minimum conductivity is Cahill's estimate of what vibrations alone would carry in the same solid fully disordered, at high temperature, and isn't the crystal's.", "An elastically stable crystal can still have unstable vibrations.", "The remaining notes are on the crystal's structure and ground state.", "The gap in r²SCAN is typically 20 to 30% too narrow, by our tests."], "caution": "Some of these results are doubtful; see the notes after them.", "structure": {"cell": {"a": 4.027, "c": 8.561}, "sites": [["Ba", "2g", 0, 0, 0.2906], ["Sr", "1c", 0.5, 0.5, 0], ["B", "1d", 0.5, 0.5, 0.5], ["N", "1a", 0, 0, 0], ["N", "2h", 0.5, 0.5, 0.342]], "relaxed_in": "r²SCAN", "starting_structure": "a calculated one, made by putting other elements into a structure from the Materials Project or the Crystallography Open Database and relaxing it with the learned potential PET-OMat"}, "values": {"bulk_modulus_GPa": 65.3, "shear_modulus_GPa": 15.5, "young_modulus_GPa": 43.2, "poisson_ratio": 0.39, "elastically_stable": true, "elastic_constants_GPa": {"C11": 109, "C12": 35.5, "C13": 45.5, "C33": 120, "C44": 3.4, "C66": 41.0}, "density_g_per_cm3": 4.97, "hydrostatic_bulk_modulus_GPa": 65.0, "bulk_modulus_bounds_GPa": [65.0, 65.5], "shear_modulus_bounds_GPa": [7.5, 23.6], "universal_anisotropy_index": 11, "bulk_over_shear_modulus": 4.2, "young_moduli_along_x_y_z_GPa": [87.7, 87.7, 91.0], "linear_compressibilities_along_x_y_z_per_TPa": [5.66, 5.66, 4.05], "longitudinal_sound_speed_km_per_s": 4.16, "transverse_sound_speed_km_per_s": 1.77, "mean_sound_speed_km_per_s": 2.0, "debye_temperature_K": 220, "minimum_lattice_thermal_conductivity_W_per_m_K": 0.58}, "ground_state": {"method": "r²SCAN", "program": "dft", "energy_above_hull_meV_per_atom": 11, "magnetic_order": "none"}, "notes_on_the_results": {"notes": ["The crystal is so anisotropic that its polycrystal's shear modulus, and what follows from that, is only a rough guide."]}, "run_times": {"this_property": ["r²SCAN relaxation in a fixed cell for the elastic constants, 5 runs (7 atoms, 128 k-points): from 11 s (1 step) to 24 s (5 steps) on 4 vCPUs (AMD EPYC), summing to 96 s."]}}